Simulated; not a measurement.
{"formula": "WS2", "space_group": "R3m", "property": "self-trapping of a carrier as a small polaron", "of": {"carrier": "electron"}, "method": {"name": "r²SCAN+rVV10 supercell at one k-point, searched from several distortions in PBEsol, with the carrier's self-interaction avoided by taking its energy from an orbital of the distorted, neutral cell and its forces from a run with a twentieth of it", "program": "VASP 6.6.1, with our DFT code for the permittivities", "known_error": "In 34 cases in oxides and halides, of which only three were free holes, it agreed with measurement on whether a carrier traps itself."}, "notes": ["A starting distortion around a single atom was calculated for W, and for no other element.", "The values leave out spin–orbit coupling.", "The remaining notes are on the crystal's structure and ground state.", "The gap in r²SCAN+rVV10 is typically 20 to 30% too narrow, by our tests.", "With spin–orbit coupling a gap in r²SCAN+rVV10 is usually too narrow, so it needn't be nearer the real one than the gap without."], "structure": {"cell": {"a": 3.172, "c": 18.714}, "sites": [["W", "3a", 0, 0, 0], ["S", "3a", 0, 0, 0.2499], ["S", "3a", 0, 0, 0.4168]], "relaxed_in": "r²SCAN+rVV10", "starting_structure": "a measured one from the Crystallography Open Database"}, "values": {"trapping_energy_eV": 0.0}, "ground_state": {"method": "r²SCAN+rVV10", "program": "our DFT code", "energy_above_hull_meV_per_atom": 0, "magnetic_order": "none"}, "notes_on_the_results": {"notes": ["The supercell has 48 atoms, and its images lie 9.6 Å apart. In that cell, at one mean-value k-point, away from Γ, VASP relaxed two starting distortions with PBEsol, in which none bound the electron, and then the likeliest of them with r²SCAN+rVV10. In r²SCAN+rVV10, at that k-point, the undistorted cell's lowest empty orbital is 77% on W and 23% on S, counting only what lies within spheres about the atoms, which would miss much of it if it is s-like.", "No self-trapped electron was found. From the likeliest starting structure it spread too far to count as localised in both functionals, even when the forces that it exerts on the atoms were artificially increased. So the trapping energy is given as 0. A large polaron, wider than the cell, isn't ruled out."]}, "run_times": {"this_property": ["Our DFT code, r²SCAN single point, 2 runs (3 atoms): 2 s (196 k-points) and 3 s (722 k-points) on 4 vCPUs (AMD EPYC).", "Our DFT code, r²SCAN single point with band energies, 2 runs (3 atoms, 196 k-points): 3 s (bands at 37 k-points) and 4 s (bands at 151 k-points) on 4 vCPUs (AMD EPYC).", "Our DFT code, r²SCAN DFPT Γ-point phonons, permittivity and Born charges with their ground state (3 atoms, 338 k-points, further k-points of its own for the field's response): 11 s on 4 vCPUs (AMD EPYC)."]}}